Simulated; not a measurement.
{"formula": "Y2S3", "space_group": "C2/c", "property": "spin–orbit splittings at the band edges", "method": {"name": "r²SCAN with spin–orbit coupling", "program": "dft", "known_error": "In our tests on 11 semiconductors with no atom heavier than tellurium, r²SCAN's split-off energies were typically 5% under the measured ones (in Carrier and Wei, arXiv:cond-mat/0403409), while its gaps are usually too narrow, and its spin splittings have had only one test against measurement (Sakano et al., arXiv:1205.3005)."}, "notes": ["The bands, and so the gap, were made self-consistent with spin–orbit coupling, with no atom moved.", "The crystal has an inversion, which with time reversal keeps every level twofold, so no band's spins are split.", "Coordinates of k are in the reciprocal axes of the conventional cell.", "The remaining notes are on the crystal's structure and ground state.", "The gap in r²SCAN+rVV10 is typically 20 to 30% too narrow, by our tests."], "caution": "The crystal's structure or ground state is in some doubt; see the notes after the results.", "values": {"r²SCAN_gap_without_the_coupling_eV": 2.14, "r²SCAN_gap_with_the_coupling_eV": 2.13, "valence_top_at": "Γ", "conduction_bottom_at": "zone-boundary point k = (0.5, 0.5, −0.5)", "valence_spin_splitting_meV": 0, "valence_spin_splitting_coefficient_α_eV_Å": 0, "conduction_spin_splitting_meV": 0, "conduction_spin_splitting_coefficient_α_eV_Å": 0}, "measured": ["Measured on Y2S3 (monoclinic, P21/m): band gap 2.58 eV."], "structure": {"cell": {"a": 6.93, "b": 11.56, "c": 6.764, "beta": 109.7}, "sites": [["Y", "4e", 0, 0.2386, 0.25], ["Y", "4e", 0, 0.5872, 0.25], ["S", "4c", 0.25, 0.25, 0], ["S", "8f", 0.2258, 0.4106, 0.4964]], "relaxed_in": "r²SCAN+rVV10", "starting_structure": "a calculated one from the Alexandria database"}, "ground_state": {"method": "r²SCAN+rVV10", "program": "dft", "energy_above_hull_meV_per_atom": 45, "magnetic_order": "none"}, "notes_on_the_results": {"notes": ["Without the coupling, neither edge is a threefold level that lies clear of the other bands, so no split-off energy is given.", "The remaining notes are on the crystal's structure and ground state.", "The crystal lies 45 meV per atom above another structure of this formula, one from the Materials Project in space group Pnma.", "Another structure of this formula, a measured one (COD 4030479) in space group P2_1/m, lies 35 meV per atom below the crystal."]}, "run_times": {"this_property": ["r²SCAN single point, 2 runs (10 atoms): 11 s (32 k-points) and 23 s (160 k-points) on 4 vCPUs (Intel Xeon).", "r²SCAN single point with band energies, 2 runs (10 atoms, 32 k-points): 14 s (bands at 18 k-points) and 19 s (bands at 68 k-points) on 4 vCPUs (Intel Xeon).", "r²SCAN+SOC single point with band energies (10 atoms, 32 k-points, with a search for the band edges over many further k-points): 18 s on 16 vCPUs (Intel Xeon).", "Together these used 9.3 vCPU-minutes."]}}